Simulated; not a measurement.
{"formula": "WO(PO4)", "space_group": "P2_12_12_1", "property": "band gap and magnetic moments under pressure", "method": {"name": "r²SCAN+U (U = 3 eV on W), from cells of slightly less and more volume with the shape and atoms relaxed, at 0 K", "program": "dft", "known_error": "In our tests of r²SCAN on nine mostly stiff crystals without moments, the gap's dE/d ln V was on average 1.0 eV from the measured one and its dE/dP 7 meV per GPa, though a soft crystal's error per GPa can be many times that, and those tests say nothing of a magnet's slopes."}, "notes": ["The slopes leave out spin–orbit coupling, which can change them.", "The remaining notes are on the crystal's structure and ground state.", "The gap in r²SCAN+U may be too narrow, but a U on Mo or W can also open a gap in a crystal that is really a metal.", "The magnetic orders were compared without spin–orbit coupling, which is strong on W, and can change which is lowest.", "r²SCAN+U can choose the wrong magnetic order, or give one to a crystal that really has none.", "A U can give moments to a compound with one d electron that really has none, as it does the metal SrVO₃, and VO₂, whose ions really pair.", "With a U, an order of the d orbitals can distort a crystal far more than it really does."], "caution": "Some of these results are doubtful; see the notes after them.", "values": {"gap_slope_with_pressure_meV_per_GPa": null, "gap_slope_with_log_volume_eV": null, "least_direct_gap_slope_with_log_volume_eV": null, "log_moment_slope_with_log_volume": 0.1, "hydrostatic_bulk_modulus_GPa": 64.0}, "structure": {"cell": {"a": 5.197, "b": 6.65, "c": 11.21}, "sites": [["W", "4a", 0.2484, 0.079, 0.0636], ["P", "4a", 0.2343, 0.7201, 0.8433], ["O", "4a", 0.0166, 0.2753, 0.9841], ["O", "4a", 0.0332, 0.1245, 0.6482], ["O", "4a", 0.0648, 0.429, 0.3914], ["O", "4a", 0.2014, 0.2384, 0.2133], ["O", "4a", 0.2457, 0.915, 0.914]], "relaxed_in": "r²SCAN+U (U = 3 eV on W)", "starting_structure": "a calculated one from the Materials Project"}, "ground_state": {"method": "r²SCAN+U", "program": "dft", "energy_above_hull_meV_per_atom": 0, "band_gap_eV": 1.03, "band_gap_with_spin_orbit_eV": 1.02, "magnetic_order": "ferromagnetic"}, "notes_on_the_results": {"notes": ["With 2% less and more volume (steps of 0.02 in ln V), and the shape and atoms relaxed, in the same magnetic order, the pressure changes by +1.31 and −1.25 GPa, which is a bulk modulus of 64.0 GPa. Each 1% of volume changes a by 0.41%, b by 0.27% and c by 0.31%.", "The r²SCAN+U gap changes by +7 meV when squeezed and by +2 meV when stretched. Those make no single slope. The squeezed side alone gives a dE/d ln V of −0.37 eV and the stretched side 0.11, and neither counts as a result.", "The least direct gap changes by +15 meV when squeezed and by −5 meV when stretched. Those make no single slope. The squeezed side alone gives a dE/d ln V of −0.76 eV and the stretched side −0.23, and neither counts as a result.", "The integral of the spin density's size, which is 0.17 μB per atom, changes by −0.20% when squeezed and by +0.19% when stretched, so d ln m/d ln V is 0.10. The net moment doesn't change.", "The remaining notes are on the crystal's structure and ground state.", "The crystal's relaxation began in space group Pnma with 28 atoms in the primitive cell, and didn't keep that symmetry."]}, "run_times": {"this_property": ["r²SCAN+U relaxation in a fixed cell, 7 runs (28 atoms, 108 k-points, spin-polarised): from 62 s (1 step) to 3.1 min (6 steps) on 16 vCPUs (AMD EPYC), summing to 18 min.", "r²SCAN+U single point with band energies, 3 runs (28 atoms, 108 k-points, bands at 36 k-points, spin-polarised): 52 to 70 s each on 16 vCPUs (AMD EPYC), summing to 2.9 min.", "Together these used 5.6 vCPU-hours."]}}